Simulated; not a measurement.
{"material": "amorphous SiO₂/largely crystalline HfO₂ with an oxide layer of 50% P and 50% U", "family": "dipole layers between amorphous silica and largely crystalline hafnia", "design": {"dopant": "U", "codopant": "P", "share": 50}, "added_cations_1e14_per_cm2": {"P": 3.63, "U": 3.63}, "method": "Learned potentials made this structure. NEP89 quenched the two films, and PET-MAD relaxed them, and then, with every mass set to 25 u, melted the middle of the stack at 5000 K, held it at 3200 K for 4.5 ps, cooled it to 1400 K in 9 ps and then to 100 K, and relaxed it. r²SCAN at 500 eV (PAW, Γ point, dipole correction) then relaxed it for up to 12 steps, towards 0.12 eV/Å. Atoms tagged 0 stayed where the potentials put them, and those tagged 2 moved as one body. The undoped stacks' and crystalline oxides' values were calculated beforehand in the DFT code, with the same PAW files. A threshold shift is the vacuum step of a blank, which is the same stack with a layer of HfO₂, less this stack's. In trials with P alone, no chain of bonds joined the silica to the hafnia in 3 of 16 cells. The shift of such a cell is that of two separate faces with the oxide between them, and not of a bonded gate stack.", "check_against_measurements": "This method missed its check: for six elements, differences between mean shifts were 0.32 V off, where 0.25 was allowed and predicting no change gives 0.44. That supports a large change's direction, and not its size. The other quantities are unchecked. No measured shift was compared for P. No measured shift was compared for U.", "limits": "There is no silicon channel, gate metal or fixed charge, and the layer was put at the interface by hand. The potentials have no explicit long-range electrostatics. PET-MAD's energies favour large dipoles more than r²SCAN's do, so it probably exaggerates differences between layers. The slab's free faces can set its gap. The melt's height is fixed by an assumed volume for each oxide, which the added thickness mostly repeats.", "note": "This is one small glass. Its step scatters from glass to glass by 0.6 to 1.2 V, depending on the layer, so only the mean of many is a prediction. A state's shares are as the DFT code divides it among the atoms, and another division would give other shares.", "zero_of_the_shifts": "The blank only adds HfO₂ to HfO₂, which should shift nothing, yet its vacuum step lies 0.26 ± 0.05 V from that of the stack with no layer, for an unknown cause. So the zero of these shifts is unsure by about that much, and those from the blank were mostly more negative than the measured ones.", "threshold_shift_of_all_cells_V": {"mean": -0.467, "standard_error": 0.073, "cells": 119, "mean_from_the_stack_with_no_layer": -0.19}, "r2SCAN": {"vacuum_step_hafnia_less_silica_eV": -1.637, "slab_gap_eV": 1.885, "highest_filled_state_shares": {"Si": 0.0, "O": 0.94, "Hf": 0.04, "U": 0.01, "P": 0.0}, "lowest_empty_state_shares": {"Si": 0.0, "O": 0.08, "Hf": 0.0, "U": 0.92, "P": 0.0}, "threshold_shift_V": 0.476, "largest_force_left_eV_per_angstrom": 0.773, "dopants": {"P": {"effective_coordination_number": 3.92, "oxygen_bond_angstrom": 1.538, "share_of_its_oxygens_on_Si": 0.19, "share_of_its_oxygens_on_Hf": 0.75}, "U": {"effective_coordination_number": 3.5, "oxygen_bond_angstrom": 1.93, "share_of_its_oxygens_on_Si": 0.06, "share_of_its_oxygens_on_Hf": 0.75}}, "Si_O_Si_bridges": 42, "oxygens_on_one_Si": 12, "O_O_bonds": 0}, "structure_from_the_learned_potentials": {"cell_angstrom": [10.5, 10.5, 31.0], "elements": "Si Si O O Si O Si O Si Si O O O O O O Si O O Si O O Si O O O O O Si O O O O Si O O Si Si O O Si O Si Si O O Si Si O O O O O O Si O O O O O O O Si O O Si O Si Si O O Si O O O O O O Hf O Hf O O O Hf O O O O O O O Hf O O Hf O O O Hf O Hf Hf Hf Hf O Hf O Hf Hf O Hf O O O O O Hf O O Hf Hf O O Hf Hf O O O O O O O O O Hf Hf O O O Hf O Hf Hf O U O P O O O O P O O U O O O O P O O O P O O O O O U U O O", "tags": "010100001110000111011110010011111110011000011100010101100011100111101110222111122111211111221222111121221221211221212112212121111211122211211112111111111111111111111111111111", "positions_angstrom": [[4.026, 0.804, 6.279], [7.828, 1.243, 17.123], [7.85, 9.579, 5.433], [6.581, 7.549, 10.092], [6.425, 9.243, 6.19], [7.815, 1.216, 8.646], [9.622, 6.257, 6.108], [5.628, 2.714, 8.926], [3.006, 7.047, 9.339], [3.236, 2.255, 12.601], [2.836, 6.307, 13.28], [0.784, 2.546, 5.588], [5.471, 4.987, 5.639], [0.204, 5.222, 5.407], [9.85, 6.064, 7.726], [4.41, 7.106, 8.526], [7.054, 2.258, 9.657], [1.686, 0.106, 10.115], [6.724, 6.075, 7.7], [5.883, 6.543, 9.03], [0.564, 4.25, 10.014], [3.373, 3.993, 10.168], [1.947, 3.215, 10.214], [9.876, 7.841, 5.761], [8.093, 5.905, 5.598], [1.711, 6.269, 8.831], [2.8, 4.302, 5.527], [1.184, 4.244, 7.6], [7.193, 8.765, 11.0], [6.751, 1.629, 11.12], [0.308, 8.68, 11.47], [2.16, 2.183, 9.019], [0.164, 1.644, 19.068], [4.68, 4.001, 9.22], [5.634, 5.159, 9.843], [3.598, 0.368, 7.812], [8.024, 10.09, 8.556], [3.522, 7.32, 12.228], [5.981, 9.722, 11.495], [4.524, 2.376, 6.123], [1.084, 0.961, 5.891], [5.212, 10.276, 5.806], [9.383, 9.387, 6.002], [9.75, 8.585, 12.747], [8.863, 0.535, 16.159], [3.824, 3.775, 12.834], [1.238, 4.073, 5.988], [2.177, 0.593, 8.601], [4.113, 4.438, 7.78], [8.968, 3.392, 12.694], [6.049, 7.687, 5.792], [3.399, 6.565, 10.821], [2.629, 0.649, 5.41], [8.217, 9.551, 10.027], [3.486, 4.928, 13.887], [6.734, 9.429, 7.792], [9.28, 9.691, 7.608], [1.032, 0.646, 7.479], [8.032, 3.526, 9.934], [3.146, 1.548, 14.038], [1.861, 2.568, 11.709], [10.432, 10.447, 5.309], [4.257, 4.004, 6.222], [8.213, 8.369, 12.202], [2.456, 9.195, 20.517], [1.738, 9.157, 10.845], [9.997, 9.776, 13.769], [0.467, 5.274, 8.62], [5.717, 0.758, 12.045], [5.874, 0.88, 13.633], [2.358, 8.504, 9.479], [6.55, 6.152, 6.105], [5.423, 9.845, 24.879], [7.888, 8.426, 23.536], [2.873, 9.968, 24.992], [4.275, 9.408, 14.674], [8.88, 2.643, 21.342], [0.246, 1.185, 23.03], [0.994, 8.538, 19.4], [10.396, 9.996, 25.035], [9.724, 1.422, 24.682], [7.959, 6.557, 21.745], [0.147, 8.3, 22.981], [6.644, 7.192, 14.628], [9.491, 4.759, 24.549], [1.554, 3.528, 21.212], [4.609, 9.867, 22.067], [7.959, 2.873, 17.145], [5.574, 0.666, 19.749], [10.447, 4.984, 22.779], [2.984, 6.626, 24.92], [7.912, 4.574, 23.365], [4.356, 1.104, 21.07], [0.488, 3.085, 24.829], [8.357, 6.451, 25.01], [6.644, 10.03, 23.309], [2.081, 6.629, 21.27], [5.503, 3.046, 15.354], [5.375, 4.906, 22.873], [8.867, 4.653, 17.355], [5.452, 1.369, 23.073], [4.009, 8.045, 21.111], [4.128, 8.308, 24.43], [1.817, 3.081, 23.303], [6.328, 9.569, 18.661], [2.64, 8.335, 23.016], [1.529, 10.031, 23.386], [4.376, 5.632, 20.681], [4.179, 1.122, 24.683], [9.143, 0.971, 20.312], [9.073, 4.798, 19.328], [9.55, 8.101, 24.587], [0.297, 6.511, 24.891], [5.345, 7.722, 22.697], [2.718, 4.873, 23.075], [0.344, 4.588, 17.191], [5.705, 1.812, 25.691], [8.642, 4.599, 21.209], [7.781, 8.483, 19.384], [8.575, 3.031, 25.391], [6.854, 6.4, 23.492], [2.092, 5.472, 16.755], [7.963, 0.941, 23.961], [2.83, 1.284, 19.654], [4.247, 5.009, 24.584], [5.576, 6.757, 16.396], [2.36, 3.929, 18.534], [3.498, 7.549, 16.184], [6.857, 5.345, 17.1], [3.404, 3.086, 24.753], [10.242, 9.781, 20.519], [6.248, 0.889, 16.839], [3.71, 2.063, 16.91], [5.476, 6.838, 24.866], [2.658, 1.217, 23.161], [1.611, 6.535, 23.322], [10.484, 9.982, 15.745], [10.219, 7.221, 20.154], [5.936, 4.364, 25.37], [7.842, 10.199, 21.535], [4.63, 0.9, 15.247], [6.106, 8.454, 17.064], [8.754, 8.311, 21.005], [6.765, 2.879, 24.451], [9.941, 7.125, 13.595], [8.851, 4.7, 11.513], [9.123, 6.105, 10.434], [5.178, 4.502, 21.322], [1.804, 9.142, 15.173], [4.221, 5.324, 17.087], [5.138, 7.32, 12.607], [2.833, 8.78, 12.034], [3.214, 9.002, 15.721], [5.274, 3.451, 18.92], [5.017, 5.514, 14.33], [1.879, 1.363, 17.972], [4.384, 3.2, 21.388], [4.232, 1.36, 11.648], [6.614, 4.34, 20.874], [9.068, 5.745, 15.538], [6.048, 6.398, 13.492], [2.644, 4.447, 15.127], [0.948, 6.589, 15.524], [9.579, 8.153, 15.919], [9.999, 6.886, 15.176], [1.033, 1.336, 16.291], [5.005, 8.39, 19.56], [0.801, 9.67, 17.773], [8.015, 0.661, 18.661], [1.959, 6.626, 18.622], [1.881, 5.065, 20.01], [5.4, 3.437, 17.154], [6.992, 5.593, 12.646], [3.46, 10.104, 16.797]]}, "structure_after_r2SCAN": {"cell_angstrom": [10.5, 10.5, 31.0], "elements": "Si Si O O Si O Si O Si Si O O O O O O Si O O Si O O Si O O O O O Si O O O O Si O O Si Si O O Si O Si Si O O Si Si O O O O O O Si O O O O O O O Si O O Si O Si Si O O Si O O O O O O Hf O Hf O O O Hf O O O O O O O Hf O O Hf O O O Hf O Hf Hf Hf Hf O Hf O Hf Hf O Hf O O O O O Hf O O Hf Hf O O Hf Hf O O O O O O O O O Hf Hf O O O Hf O Hf Hf O U O P O O O O P O O U O O O O P O O O P O O O O O U U O O", "tags": "010100001110000111011110010011111110011000011100010101100011100111101110222111122111211111221222111121221221211221212112212121111211122211211112111111111111111111111111111111", "positions_angstrom": [[4.026, 0.804, 6.279], [7.745, 1.189, 16.964], [7.85, 9.579, 5.433], [6.576, 7.531, 10.038], [6.425, 9.243, 6.19], [7.815, 1.216, 8.646], [9.622, 6.257, 6.108], [5.628, 2.714, 8.926], [3.013, 7.059, 9.27], [3.24, 2.218, 12.516], [2.898, 6.236, 13.188], [0.784, 2.546, 5.588], [5.471, 4.987, 5.639], [0.204, 5.222, 5.407], [9.85, 6.064, 7.726], [4.411, 7.104, 8.453], [7.059, 2.268, 9.638], [1.688, 0.102, 10.114], [6.724, 6.075, 7.7], [5.861, 6.526, 9.003], [0.575, 4.258, 10.005], [3.365, 3.991, 10.163], [1.944, 3.216, 10.192], [9.876, 7.841, 5.761], [8.093, 5.905, 5.598], [1.701, 6.278, 8.824], [2.8, 4.302, 5.527], [1.184, 4.244, 7.6], [7.173, 8.737, 10.94], [6.768, 1.625, 11.095], [0.302, 8.588, 11.351], [2.157, 2.185, 9.002], [0.003, 1.508, 18.811], [4.673, 3.992, 9.217], [5.615, 5.159, 9.834], [3.598, 0.368, 7.812], [8.024, 10.09, 8.556], [3.548, 7.296, 12.16], [5.954, 9.701, 11.392], [4.524, 2.376, 6.123], [1.084, 0.961, 5.891], [5.212, 10.276, 5.806], [9.383, 9.387, 6.002], [9.732, 8.463, 12.602], [8.766, 0.361, 16.07], [3.87, 3.715, 12.782], [1.238, 4.073, 5.988], [2.177, 0.593, 8.601], [4.113, 4.438, 7.78], [8.975, 3.383, 12.612], [6.049, 7.687, 5.792], [3.435, 6.578, 10.742], [2.629, 0.649, 5.41], [8.226, 9.54, 10.02], [3.572, 4.886, 13.823], [6.734, 9.429, 7.792], [9.28, 9.691, 7.608], [1.032, 0.646, 7.479], [8.034, 3.54, 9.929], [3.112, 1.463, 13.921], [1.85, 2.552, 11.679], [10.432, 10.447, 5.309], [4.257, 4.004, 6.222], [8.176, 8.285, 12.133], [2.55, 9.106, 20.26], [1.74, 9.127, 10.784], [9.941, 9.657, 13.63], [0.467, 5.274, 8.62], [5.708, 0.729, 11.945], [5.858, 0.803, 13.534], [2.377, 8.521, 9.407], [6.55, 6.152, 6.105], [5.155, 9.537, 24.568], [7.621, 8.118, 23.226], [2.606, 9.66, 24.681], [4.221, 9.296, 14.542], [8.656, 2.289, 21.173], [-0.013, 0.901, 22.719], [1.019, 8.452, 19.18], [10.129, 9.688, 24.724], [9.457, 1.114, 24.371], [7.825, 6.264, 21.452], [-0.156, 7.961, 22.646], [6.696, 7.219, 14.547], [9.224, 4.451, 24.238], [1.141, 3.488, 20.8], [4.504, 9.449, 21.882], [7.998, 2.826, 16.964], [5.361, 0.374, 19.569], [10.147, 4.685, 22.497], [2.717, 6.318, 24.609], [7.645, 4.266, 23.054], [4.054, 0.657, 20.841], [0.221, 2.777, 24.518], [8.09, 6.144, 24.699], [6.377, 9.722, 22.998], [1.886, 6.289, 21.003], [5.407, 3.08, 15.114], [5.144, 4.447, 22.603], [8.789, 4.642, 17.182], [5.185, 1.062, 22.762], [3.822, 7.541, 20.759], [3.86, 8.0, 24.12], [1.55, 2.773, 22.992], [6.392, 9.315, 18.72], [2.373, 8.027, 22.705], [1.262, 9.724, 23.075], [4.238, 5.31, 20.404], [3.912, 0.814, 24.372], [9.094, 0.718, 20.091], [9.117, 4.5, 19.206], [9.282, 7.793, 24.276], [0.03, 6.203, 24.58], [4.974, 7.196, 22.387], [2.451, 4.565, 22.765], [0.271, 5.178, 17.362], [5.438, 1.504, 25.38], [8.37, 4.228, 21.006], [7.958, 8.222, 19.1], [8.308, 2.723, 25.08], [6.586, 6.092, 23.182], [2.285, 5.619, 16.665], [7.696, 0.634, 23.65], [2.61, 1.162, 19.402], [3.98, 4.701, 24.274], [5.633, 6.82, 16.314], [2.197, 3.994, 18.202], [3.469, 7.504, 16.073], [6.996, 5.488, 17.044], [3.136, 2.778, 24.443], [10.249, 9.553, 20.418], [6.171, 1.038, 16.563], [3.614, 1.995, 16.702], [5.209, 6.53, 24.556], [2.39, 0.909, 22.851], [1.344, 6.228, 23.011], [10.379, 9.824, 15.601], [10.243, 6.97, 19.828], [5.668, 4.056, 25.06], [7.672, 9.829, 21.142], [4.596, 0.792, 15.097], [6.062, 8.546, 16.988], [8.735, 8.003, 20.814], [6.498, 2.571, 24.14], [9.956, 6.957, 13.373], [8.904, 4.706, 11.467], [9.155, 6.086, 10.368], [4.917, 4.119, 21.022], [1.731, 9.03, 15.007], [4.357, 5.384, 17.033], [5.168, 7.32, 12.539], [2.818, 8.738, 11.982], [3.131, 8.942, 15.572], [5.236, 3.188, 18.658], [5.088, 5.52, 14.257], [1.781, 1.345, 17.717], [4.127, 2.816, 21.047], [4.228, 1.336, 11.547], [6.4, 3.96, 20.643], [9.181, 5.477, 15.28], [6.096, 6.417, 13.412], [2.81, 4.424, 15.126], [1.04, 6.396, 15.227], [9.619, 7.904, 15.723], [10.082, 6.666, 14.948], [0.91, 1.248, 16.06], [5.179, 7.994, 19.522], [0.743, 9.574, 17.589], [7.854, 0.556, 18.492], [2.022, 6.729, 18.479], [1.031, 5.006, 19.546], [5.315, 3.363, 16.909], [7.041, 5.612, 12.578], [3.349, 10.044, 16.64]]}, "run_times": ["melt and quench of 2 cells with the learned potential PET-MAD, 64 runs (174 atoms): 2,369 to 5,615 s each on 4 vCPUs (AMD EPYC, Intel Xeon).", "r²SCAN relaxation, 128 runs (174 atoms): 483 to 8,116 s each on 16 vCPUs (AMD EPYC, Intel Xeon).", "HSE06 single point, 4 runs (174 atoms): 619 to 844 s each on 16 vCPUs (AMD EPYC)."]}